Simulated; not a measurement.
{"formula": "CsCaCl3", "space_group": "Pm-3m", "property": "the gap and the moments in a hybrid functional", "method": {"name": "a hybrid functional, starting from the crystal as relaxed in r²SCAN+rVV10", "program": "dft", "settings": {"hybrid": "r2SCANh"}, "run_in": "r²SCANh", "as_run": ["The DFT code calculated the crystal as relaxed in r²SCAN+rVV10, with no atom moved, in r²SCANh, which has 10% exact exchange at every range, with the rest of exchange and correlation from r²SCAN."], "in_general": "Bands and any moments are made self-consistent in the hybrid from the ground state's magnetic order, with atoms held and without spin–orbit coupling. The less a crystal screens, the more exact exchange it needs. In our tests against 125 nonmagnetic solids' measured gaps, HSE06 was mostly nearer where PBE0 gave under 5 eV, which averaged 0.5 too wide. PBE0 was nearer above. Beyond 6.5 eV both fell short. The DFT code gives the levels and the moments, and our own scripts find the band edges among them."}, "notes": ["The DFT code calculated the crystal as relaxed in r²SCAN+rVV10, with no atom moved, in r²SCANh, which has 10% exact exchange at every range, with the rest of exchange and correlation from r²SCAN."], "values": {"band_gap_by_r²SCANh_in_eV": 6.96}, "structure": {"cell": {"a": 5.367}, "sites": [["Cs", "1a", 0, 0, 0], ["Ca", "1b", 0.5, 0.5, 0.5], ["Cl", "3c", 0, 0.5, 0.5]], "relaxed_in": "r²SCAN+rVV10", "starting_structure": "the ideal cubic perovskite, at the Materials Project's calculated volume"}, "notes_on_the_results": {"notes": ["Band gap (r²SCANh): 6.96 eV, indirect, from R to Γ. The least direct gap is 7.17 eV, at Γ. r²SCAN+rVV10's own gap is 6.11 eV, and its least direct gap is 6.32 eV."]}, "run_times": {"this_calculation": ["r²SCANh single point (5 atoms, 32 k-points): 5 s on 16 vCPUs (AMD EPYC)."]}}